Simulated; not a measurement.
{"formula": "Hf2RuSi2", "space_group": "C2/m", "property": "optical response and colour of a metal", "method": {"name": "r²SCAN", "program": "dft", "known_error": "In our tests on 21 metals, its reflectance near 633 nm missed the measured one by 4 percentage points in the median, but by 19 to 28 in copper, TiN and AuAl₂, and in an earlier test by 38 in VN."}, "notes": ["The spectrum is that of independent particles, without local fields or spin–orbit coupling. The free electrons' damping isn't calculated, but taken as 0.1 eV. The transitions between bands are smeared by 0.1 eV, and their lifetimes, which would smooth peaks and dips, are left out.", "A reflectance is a flat surface's at normal incidence, and the colour is that of its mirror reflection in daylight. They and ε are means over polarisations. The film is free-standing and has that mean ε, and the sunlight is AM1.5G. The sphere is far smaller than the wavelength, and a value for a range is a mean over photon energy.", "The lowest plasmon is taken as the first energy at which ε₁ rises through zero with an ε₂ under 2, or under 5 if that zero is sharp. The strongest peak of energy loss can lie far higher. Over 8 eV ε₁ often grazes zero, so the plasmon can be many eV wide, and another zero could have counted. Its energy hasn't been tested against measurement."], "caution": "The crystal's structure or ground state is in some doubt; see the notes after the results.", "structure": {"cell": {"a": 9.917, "b": 3.994, "c": 9.423, "beta": 118.28}, "sites": [["Hf", "4i", 0.0059, 0, 0.1801], ["Hf", "4i", 0.1849, 0, 0.5987], ["Ru", "4i", 0.2757, 0, 0.1272], ["Si", "4i", 0.3597, 0, 0.9272], ["Si", "4i", 0.482, 0, 0.621]], "relaxed_in": "r²SCAN", "starting_structure": "a calculated one from the Alexandria database"}, "values": {"unscreened_plasma_energy_of_free_electrons_eV": 2.75, "least_unscreened_plasma_energy_over_polarisations_eV": 2.25, "polarisation_of_plasmon_and_onset": "in the direction in which the crystal conducts best", "lowest_plasmon_eV": 19.57, "interband_onset_eV": null, "reflectance_percent": {"450 nm": 47, "550 nm": 49, "633 nm": 49, "650 nm": 48}, "permittivity_at_633_nm": {"ε1": 8.3, "ε2": 20}, "interband_ε2": {"0.5 eV": 39, "0.75 eV": 43, "1 eV": 33, "1.25 eV": 25, "1.5 eV": 19, "2 eV": 20, "3 eV": 15, "5 eV": 10}, "colour_CIELAB": {"L*": 75, "a*": 0, "b*": 1, "C*": 1}, "sunlight_absorbed_by_an_opaque_piece_percent": 48, "daylight_through_a_10_nm_film_percent": 23, "width_of_hyperbolic_range_eV": 0.0, "absorption_of_a_small_sphere_in_water_um2_per_um3": {"400 to 700 nm": 12, "700 to 1350 nm": 5.5}, "mean_interband_ε2_from_800_to_2500_nm": 32}, "ground_state": {"method": "r²SCAN", "program": "dft", "energy_above_hull_meV_per_atom": 30, "magnetic_order": "none"}, "notes_on_the_results": {"notes": ["The free electrons' plasma energy is 2.75 eV (3.2 nearly perpendicular to the bc plane, 2.8 along b and 2.2 at 5° from c). The plasmon is given for light polarised in the direction in which the crystal conducts best. That polarisation's ε₁ first rises through zero at 0.55 eV, but with an ε₂ of 41 that is too damped to count as a plasmon. The lowest zero that is sharp, or has little loss, is the plasmon at 19.57 eV.", "For light polarised in the direction in which the crystal conducts best, the ε₂ of the transitions between bands is already over 1 at 0.3 eV, the lowest energy that is looked at, so no onset is given. A clear window, in which it stays under 1 just above the plasmon, is looked for only where the plasmon lies under 5 eV.", "At 633 nm, depending on the polarisation, the reflectance runs from 47 to 51%, a contrast of 4 points.", "The absorption of a small sphere of it in water has no strong, clear peak between 0.5 and 5 eV, but rises to 42 μm² per μm³ by 5 eV. The sphere's plasmon needs ε₁ near −3.5 and a small ε₂.", "From 6.51 eV to 6.93 eV, ε₁ is negative for one polarisation and positive for another, and that is the widest of several such stretches. But to count as hyperbolic it has to be larger in size than ε₂ in both, and no such range is 0.05 eV wide. Within that stretch it comes nearest at 6.72 eV, where ε is −0.81 + 8.8i nearly perpendicular to the ab plane and 0.77 + 9.4i at 3° from a.", "The remaining notes are on the crystal's structure and ground state.", "Another structure of this formula, one from OQMD in space group P4/mbm, lies 15 meV per atom below the crystal."]}, "run_times": {"this_property": ["r²SCAN single point with independent-particle optics (10 atoms, 450 k-points, 158 bands, k·p interpolation between the k-points): 72 s on 16 vCPUs (Intel Xeon)."]}}